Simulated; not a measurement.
{"formula": "CaNiPd3O8", "space_group": "R-3m", "property": "lattice thermal conductivity", "of": {"temperature_K": 600}, "method": {"name": "the phonons' Boltzmann equation with three-phonon, four-phonon and isotope scattering but none by spins, and wave-like tunnelling between branches, on forces from r²SCAN+U", "program": "The DFT code, phono3py 4.13 and FourPhonon 1.3, with our own scripts for the force constants", "known_error": "In our test of r²SCAN near 300 K on 44 crystals that are bonded in three dimensions, it lay typically 13% above single crystals' measured values and 50% above polycrystals', and one in ten was off by a factor of 2. None of those was a metal or a magnet, or held hydrogen."}, "notes": ["Ni and Pd are ordered here on sites with like surroundings, over which a real sample may mix them at random. The conductivity is the ordered model's. Scattering by disorder is left out, so the disordered alloy's may be several times lower, above all where it mixes unlike masses.", "The conductivity is a mean over directions, for the perfect lattice as it is at 0 K, whether or not that survives to this temperature.", "The force constants were fitted to the forces in 46 randomly displaced supercells, with Born charges found by perturbation theory with PBEsol+U, on the crystal as relaxed in that, with a U of 6.2 eV on Ni.", "The strongest bonds set the cubic forces' share, which says little of a loosely held atom.", "The carriers' medians are weighted by the heat that each mode carries, and that of the free path needn't be the product of the other two. These medians follow whichever modes still carry the heat, so more scattering can raise them.", "The carriers' speed along a direction is only its part that way, and the figures that name no direction are of the mean.", "Branches are counted from the lowest at each wavevector.", "The phonons' mesh has 729 wavevectors, and a listed mode's share of the heat is that of all its equivalent wavevectors together. The modes nearest Γ also stand for the longer waves that the mesh misses, so their shares, and those of the lowest frequencies, depend on the mesh.", "Tunnelling between branches is in the conductivity, and is left out of the shares of the heat and of the medians.", "An element's sites are numbered in the order in which the structure lists them.", "The heat capacity and the diffusivity too are the vibrations' alone.", "Wavevectors q are in the reciprocal axes of the conventional cell.", "The remaining notes are on the crystal's structure and ground state.", "In our tests on oxides of divalent Mn or Ni, the gap in r²SCAN with a U was mostly too narrow, by up to 1.8 eV.", "r²SCAN+U can choose the wrong magnetic order, or give one to a crystal that really has none."], "structure": {"cell": {"a": 6.049, "c": 16.507}, "sites": [["Ca", "3a", 0, 0, 0], ["Ni", "3b", 0, 0, 0.5], ["Pd", "9d", 0.5, 0, 0.5], ["O", "6c", 0, 0, 0.227], ["O", "18h", 0.1605, 0.8395, 0.1032]], "relaxed_in": "r²SCAN+U (U = 2.4 eV on Ni)", "starting_structure": "a calculated one, made by putting other elements into a structure from the Materials Project or the Crystallography Open Database and relaxing it with the learned potential PET-OMat"}, "values": {"conductivity_W_per_m_K": 8.8, "conductivity_by_axis_W_per_m_K": {"a": 12, "b": 12, "c": 2.4}, "isotopically_pure_conductivity_W_per_m_K": 8.9, "conductivity_in_100_nm_grains_W_per_m_K": 6.1, "conductivity_by_axis_within_one_100_nm_grain_W_per_m_K": {"a": 8.4, "b": 8.4, "c": 1.6}, "frequency_below_which_heat_is_carried_in_100_nm_grains_cm-1": {"50%": 97, "90%": 296}, "percent_of_heat_by_the_lowest_three_branches_in_100_nm_grains": 66, "lattice_thermal_diffusivity_mm2_per_s": 3.1, "isochoric_heat_capacity_MJ_per_m3_K": 2.84, "heat_carriers": {"median_free_path_nm": 31, "median_speed_km_per_s": 3.7, "median_lifetime_ps": 7.4, "percent_of_heat_capacity_that_carries_half_the_heat": 1.2}, "heat_carriers_along_the_best_direction": {"median_speed_km_per_s": 3.2, "median_lifetime_ps": 7.2, "percent_of_heat_capacity_that_carries_half_the_heat": 0.78}, "heat_carriers_along_the_worst_direction": {"median_speed_km_per_s": 1.8, "median_lifetime_ps": 12, "percent_of_heat_capacity_that_carries_half_the_heat": 0.28}, "frequency_below_which_heat_is_carried_cm-1": {"50%": 81, "90%": 223}, "percent_of_heat_by_frequency_cm-1": {"0 to 50": 26, "50 to 100": 38, "100 to 150": 17, "150 to 200": 7, "200 to 250": 3, "250 to 300": 2, "300 to 350": 1, "350 to 400": 0, "400 to 450": 0, "450 to 500": 1, "over 500": 5}, "percent_of_heat_by_branch": {"1": 14, "2": 29, "3": 33, "4": 4, "5": 2, "6": 3, "7 to 39": 15}, "modes_that_carry_the_most_heat": [{"branch": 3, "at": "q = (1/9, 0, 0)", "equivalent_wavevectors": 6, "frequency_cm-1": 47, "speed_km_per_s": 6.5, "lifetime_ps": 45, "percent_of_heat": 8.2}, {"branch": 2, "at": "q = (1/9, 0, 0)", "equivalent_wavevectors": 6, "frequency_cm-1": 27, "speed_km_per_s": 3.9, "lifetime_ps": 68, "percent_of_heat": 4.3}, {"branch": 3, "at": "q = (1/9, 0, 1/3)", "equivalent_wavevectors": 6, "frequency_cm-1": 50, "speed_km_per_s": 5.9, "lifetime_ps": 25, "percent_of_heat": 3.2}, {"branch": 2, "at": "q = (0, 1/9, 1/3)", "equivalent_wavevectors": 6, "frequency_cm-1": 30, "speed_km_per_s": 3.5, "lifetime_ps": 56, "percent_of_heat": 2.5}, {"branch": 3, "at": "q = (1/9, 1/9, 1/3)", "equivalent_wavevectors": 12, "frequency_cm-1": 82, "speed_km_per_s": 6.1, "lifetime_ps": 9.6, "percent_of_heat": 2.2}, {"branch": 3, "at": "q = (0, 1/9, 1/3)", "equivalent_wavevectors": 6, "frequency_cm-1": 52, "speed_km_per_s": 6.0, "lifetime_ps": 14, "percent_of_heat": 1.9}, {"branch": 2, "at": "q = (1/9, 1/9, 1/3)", "equivalent_wavevectors": 12, "frequency_cm-1": 50, "speed_km_per_s": 3.9, "lifetime_ps": 20, "percent_of_heat": 1.8}, {"branch": 3, "at": "q = (1/9, 1/9, 0)", "equivalent_wavevectors": 6, "frequency_cm-1": 80, "speed_km_per_s": 6.3, "lifetime_ps": 11, "percent_of_heat": 1.4}], "heat_capacity_weighted_anharmonic_linewidth_percent_of_frequency": 2.1, "cubic_forces_at_classical_thermal_displacements_percent_of_harmonic": 19, "four_phonon_percent_of_heat_carrying_phonons_scattering": 10, "tunnelling_percent_of_conductivity": 6}, "ground_state": {"method": "r²SCAN+U", "program": "dft", "energy_above_hull_meV_per_atom": 1, "magnetic_order": "antiferromagnetic"}, "notes_on_the_results": {"notes": ["The forces are those of the antiferromagnetic state that was calculated, at 0 K. Its spins then have less symmetry than the crystal, so the fit averages the force constants over their domains, and misses the harmonic forces by 0.8%. Heat that the spins carry is left out, and so is their scattering of phonons. That scattering would lower the lattice's part, above all where the spins are disordered. In our test at 300 K, MnF₂, MnO and MnTe, and NiO and Fe₂O₃ with a U, came out at 0.7 to 1.4 times their measured conductivities, but Cr₂O₃ at 3.4 times.", "The conductivity would be 12% higher without four-phonon scattering, and unchanged in the relaxation-time approximation.", "Our own correction for the longest sound waves, which phono3py's mesh samples poorly, gives 10% of the conductivity.", "The grains' walls are taken to scatter every phonon. The conductivity in grains includes 0.54 W/(m K) of tunnelling, which was calculated again with the walls' scattering added to the modes' widths. The values by axis within one grain include tunnelling.", "Tunnelling isn't calculated again for the mean values without four-phonon scattering and with one isotope of each element, but is held at 0.54 W/(m K).", "By the fitted force constants, the lowest optical mode at Γ is 139 cm⁻¹, with 69% of its kinetic energy on Ca and 25% on Pd; and the lowest mode of the waves that double the cell, at q = (0, 0, 3/2), is 45 cm⁻¹, moving the atoms mostly perpendicular to c, with 66% of its kinetic energy on Pd, 24% on O (16% on O2) and 11% on Ni. A mode can be low because its atoms are heavy, so these shares needn't show which atom is held most loosely.", "A separate calculation of its harmonic spectrum, by frozen waves, found no imaginary mode at its own wavevectors."]}, "run_times": {"this_property": ["Drawing of randomly displaced supercells: 2 s on 4 vCPUs (AMD EPYC).", "r²SCAN+U single point, 50 runs (spin-polarised): from 34 s (78 atoms, 6 k-points) to 3.5 min (130 atoms, 12 k-points) on 16 vCPUs (AMD EPYC), summing to 64 min.", "PBEsol+U single point (26 atoms, 30 k-points, spin-polarised): 23 s on 4 vCPUs (AMD EPYC).", "PBEsol+U single point (26 atoms, 108 k-points, spin-polarised): 24 s on 16 vCPUs (AMD EPYC).", "PBEsol+U relaxation (26 atoms, 30 k-points, spin-polarised, 6 steps): 20 s on 16 vCPUs (AMD EPYC).", "PBEsol+U single point with band energies, 3 runs (26 atoms, 108 k-points, spin-polarised): from 33 s (bands at 39 k-points) to 64 s (bands at 78 k-points) on 16 vCPUs (AMD EPYC), summing to 2.3 min.", "PBEsol+U DFPT permittivity and Born charges with their ground state (26 atoms, 64 k-points, further k-points of its own for the field's response, spin-polarised): 3.0 min on 16 vCPUs (AMD EPYC).", "phono3py and FourPhonon, phonon Boltzmann transport with three-phonon scattering and randomly sampled four-phonon processes, after a fit of force constants to given forces (13 atoms, 729 three-phonon q-points): 4.1 min on 16 vCPUs (AMD EPYC).", "Together these used 20 vCPU-hours."]}}